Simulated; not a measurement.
{"formula": "TlCa2ScBr8", "space_group": "P2/m", "property": "relaxed structure and formation energy", "method": {"name": "r²SCAN+rVV10", "program": "our DFT code"}, "notes": ["A learned potential took the relaxation's first steps, and DFT finished it. No distortion of lower symmetry was looked for, except any that an order of spins or orbitals brings, so the crystal may be unstable against one.", "The values with spin–orbit coupling rest on a further run, with no atom moved. All the others leave it out. In our tests on six compounds, our DFT code and VASP differed by 0.01 eV per atom on average in the coupling's effect on the formation energy.", "The hull is built from a list of measured and predicted phases of these elements, in the same method. Most of those were relaxed by a learned potential and then loosely by DFT, which in a few left the potential's cell as it was.", "In our tests the cohesive energies of 22 transition metals missed by 0.4 eV per atom on average, and a compound carries its elements' errors in proportion.", "Without spin–orbit coupling, which lowers free atoms of Tl, Pb, Bi and Po, the cohesive energy is too high.", "A label such as Br1 counts that element's sites, in the structure's order.", "Our list of phases has no other structure of this formula, so none was compared.", "The gap of a halide in r²SCAN+rVV10 is typically 25 to 35% too narrow, by our tests."], "structure": {"cell": {"a": 6.459, "b": 8.858, "c": 6.832, "beta": 90.71}, "sites": [["Tl", "1a", 0, 0, 0], ["Ca", "2l", 0.5, 0.2515, 0.5], ["Sc", "1b", 0, 0.5, 0], ["Br", "2m", 0.2604, 0, 0.6211], ["Br", "2n", 0.2429, 0.5, 0.672], ["Br", "4o", 0.2422, 0.2923, 0.1532]], "relaxed_in": "r²SCAN+rVV10", "before_relaxation": {"source": "a calculated one from the Alexandria database", "space_group": "P2/m", "cell": {"a": 6.615, "b": 9.008, "c": 6.948, "beta": 90.79}, "sites": [["Tl", "1a", 0, 0, 0], ["Ca", "2l", 0.5, 0.2514, 0.5], ["Sc", "1b", 0, 0.5, 0], ["Br", "2m", 0.2703, 0, 0.6273], ["Br", "2n", 0.2523, 0.5, 0.6807], ["Br", "4o", 0.2317, 0.294, 0.1607]]}}, "values": {"formation_energy_eV_per_atom": -1.898, "energy_above_hull_meV_per_atom": 72, "cohesive_energy_eV_per_atom": 3.8, "band_gap_eV": 2.23, "gap_is_direct": false, "least_direct_gap_eV": 2.29, "density_g_per_cm3": 4.12, "volume_Å3_per_atom": 32.57, "magnetic_order": "none", "formation_energy_with_spin_orbit_eV_per_atom": -1.881, "band_gap_with_spin_orbit_eV": 2.21, "least_direct_gap_with_spin_orbit_eV": 2.27, "dimensions_of_bonding": 3, "is_polar": false, "nearest_neighbours_Å": {"Sc–Br": 2.62, "Ca–Br": 2.84, "Tl–Br": 3.1}, "neighbours": {"Tl": "6 Br (2 at 3.10 and 4 at 3.19 Å) [TlBr₆ octahedron, angles 72 to 108°]", "Ca": "6 Br (2 at 2.84, 2 at 2.90 and 2 at 3.00 Å) [CaBr₆ octahedron, angles 77 to 100°]", "Sc": "6 Br (4 at 2.62 and 2 at 2.75 Å) [ScBr₆ octahedron]", "Br1": "2 Ca at 2.84 Å and 1 Tl at 3.10 Å", "Br2": "1 Sc at 2.75 Å and 2 Ca at 3.00 Å", "Br3": "1 Sc at 2.62 Å, 1 Ca at 2.90 Å and 1 Tl at 3.19 Å"}, "lowest_mixture_of_other_formulas": [{"formula": "TlCaBr3", "space_group": "Cmcm", "share_of_atoms": 0.417, "formation_energy_eV_per_atom": -1.785, "structure_is_from": "the Materials Project"}, {"formula": "ScBr3", "space_group": "R-3", "share_of_atoms": 0.333, "formation_energy_eV_per_atom": -1.954, "structure_is_by_analogy": true}, {"formula": "CaBr2", "space_group": "R-3m", "share_of_atoms": 0.25, "formation_energy_eV_per_atom": -2.298, "structure_is_from": "Alexandria"}], "energy_above_that_mixture_meV_per_atom": 72}, "notes_on_the_results": {"notes": ["Through its 6 Br, Tl shares edges with 2 Sc, and corners with 8 Ca. Through its 6 Br, Ca shares edges with 2 Ca, and corners with 4 Tl and 4 Sc. Through its 6 Br, Sc shares edges with 2 Tl, and corners with 8 Ca.", "The formation energy is relative to hcp Tl, fcc Ca, hcp Sc (ferromagnetic in r²SCAN+rVV10, unlike the real metal; the moments lower that metal by about 40 meV per Sc atom) and solid Br₂.", "The CaBr₂ in the mixture lies 7 meV per atom below a measured form, which is in space group Pnnm (COD 4031227).", "No moments survive from a start with parallel spins.", "The band gap is indirect, from the zone-boundary point k = (0.5, 0.5, 0) to the zone-boundary point k = (0.5, 0.5, −0.5). The least direct gap lies at the zone-boundary point k = (0.5, 0.5, 0). Here k is in the reciprocal axes of the conventional cell."], "on_the_method": {"known_error": "On compounds with a large volume per atom in our tests, it missed measured formation enthalpies by 0.06 eV per atom and volumes by 1.7% on average. Its competing phases and elements may have used any of our builds. Put on one zero, their energies agreed within 0.13 meV per atom in nine of ten, but about one magnetic run in fifty ended in another state."}}, "run_times": {"relaxation_and_ground_state": ["The learned potential PET-MAD, first guess at the structure, which DFT may not use (12 atoms): 11 s on 4 vCPUs (Intel Xeon).", "Our DFT code, r²SCAN+rVV10 single point, 2 runs (12 atoms): 8 s (3×3×3 k-mesh) and 29 s (24 k-points, spin-polarised) on 4 vCPUs (Intel Xeon).", "Our DFT code, r²SCAN+rVV10 relaxation, 2 runs (12 atoms): 13 s (96 k-points, 2 steps) and 37 s (24 k-points, 6 steps) on 16 vCPUs (Intel Xeon).", "Our DFT code, r²SCAN+rVV10 single point with band energies, 2 runs (12 atoms, 24 k-points): 6 s (bands at 38 k-points) and 10 s (bands at 70 k-points) on 16 vCPUs (Intel Xeon).", "Our DFT code, r²SCAN+rVV10+SOC single point with band energies (12 atoms, 3×3×3 k-mesh, bands at 12 k-points): 7 s on 16 vCPUs (Intel Xeon).", "Together these used 23 vCPU-minutes."]}}